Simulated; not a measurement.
{"formula": "Ba8Bi4O3", "space_group": "I4/mmm", "property": "relaxed structure and formation energy", "method": {"name": "r²SCAN+rVV10", "program": "our DFT code", "known_error": "On compounds with a large volume per atom in our tests, it missed measured formation enthalpies by 0.06 eV per atom and volumes by 1.7% on average. Its competing phases and elements may have used one too. Put on one zero, their energies agreed within 0.13 meV per atom in nine of ten, but about one magnetic run in fifty ended in another state."}, "notes": ["A learned potential took the relaxation's first steps, and DFT finished it. No distortion of lower symmetry was looked for, except any that an order of spins or orbitals brings, so the crystal may be unstable against one.", "The hull is built from a list of measured and predicted phases of these elements, in the same method. Most of those were relaxed by a learned potential and then loosely by DFT, which in a few left the potential's cell as it was.", "Without spin–orbit coupling, which lowers free atoms of Tl, Pb, Bi and Po, the cohesive energy is too high.", "The states at the Fermi level are averaged over about 0.1 eV.", "A label such as Ba1 counts that element's sites, in the structure's order.", "The formation energy is relative to bcc Ba, rhombohedral Bi and O₂ molecules.", "Our list of phases has no other structure of this formula, so none was compared."], "values": {"formation_energy_eV_per_atom": -1.786, "energy_above_hull_meV_per_atom": 96, "cohesive_energy_eV_per_atom": 4.22, "band_gap_eV": 0.0, "states_at_fermi_level_per_eV_per_atom": 0.67, "unenhanced_sommerfeld_coefficient_mJ_per_K2_per_mol_of_atoms": 1.59, "density_g_per_cm3": 6.27, "volume_Å3_per_atom": 34.98, "magnetic_order": "none", "formation_energy_with_spin_orbit_eV_per_atom": -1.814, "band_gap_with_spin_orbit_eV": 0.0, "states_at_fermi_level_with_spin_orbit_per_eV_per_atom": 0.68, "dimensions_of_bonding": 3, "is_polar": false, "nearest_neighbours_Å": {"Ba–O": 2.43, "Ba–Bi": 3.54}, "neighbours": {"Ba1": "2 O at 2.58 Å (180° apart), 4 Ba at 3.65 Å and 4 Bi at 3.66 Å", "Ba2": "4 O at 2.73 Å, 4 Ba at 3.65 Å and 4 Bi at 4.00 Å", "Ba3": "1 O at 3.24 Å and 5 Bi (1 at 3.54 and 4 at 3.71 Å)", "Ba4": "1 O at 2.43 Å and 5 Bi (4 at 3.66 and 1 at 3.92 Å)", "Bi1": "9 Ba (1 at 3.54, 4 at 3.66 and 4 at 4.00 Å)", "Bi2": "9 Ba (4 at 3.66, 4 at 3.71 and 1 at 3.92 Å)", "O1": "6 Ba (4 at 2.58 and 2 at 3.24 Å) [OBa₆ octahedron, uneven bonds]", "O2": "5 Ba (1 at 2.43 and 4 at 2.73 Å) [OBa₅ square pyramid]"}, "lowest_mixture_of_other_formulas": [{"formula": "Ba2BiO", "space_group": "I4/m", "share_of_atoms": 0.533, "formation_energy_eV_per_atom": -2.017, "structure_is_from": "our own calculations"}, {"formula": "Ba4Bi2O", "space_group": "I4mm", "share_of_atoms": 0.467, "formation_energy_eV_per_atom": -1.729, "structure_is_from": "the Materials Project"}], "energy_above_that_mixture_meV_per_atom": 96}, "structure": {"cell": {"a": 5.167, "c": 39.312}, "sites": [["Ba", "4c", 0, 0.5, 0], ["Ba", "4d", 0, 0.5, 0.25], ["Ba", "4e", 0, 0, 0.0824], ["Ba", "4e", 0, 0, 0.3342], ["Bi", "4e", 0, 0, 0.1724], ["Bi", "4e", 0, 0, 0.434], ["O", "2a", 0, 0, 0], ["O", "4e", 0, 0, 0.2723]], "relaxed_in": "r²SCAN+rVV10", "before_relaxation": {"source": "a calculated one from the Open Quantum Materials Database", "space_group": "I4/mmm", "cell": {"a": 5.237, "c": 39.506}, "sites": [["Ba", "4c", 0, 0.5, 0], ["Ba", "4d", 0, 0.5, 0.25], ["Ba", "4e", 0, 0, 0.0838], ["Ba", "4e", 0, 0, 0.3346], ["Bi", "4e", 0, 0, 0.1737], ["Bi", "4e", 0, 0, 0.4333], ["O", "2a", 0, 0, 0], ["O", "4e", 0, 0, 0.2717]]}}, "notes_on_the_results": {"notes": ["The values with spin–orbit coupling rest on a further run, with no atom moved. All the others leave it out. In our tests on six compounds, our DFT code and VASP differed by 0.01 eV per atom on average in the coupling's effect on the formation energy. The coupling's change in the states at the Fermi level is only rough, above all near a band's edge, since its tetrahedra aren't corrected for the bands' curvature. The states vary steeply with energy near the Fermi level, so their average can be far from the density at that level itself.", "Through its 1 to 4 O, each Ba shares edges with 0 to 4 Ba, and corners with 4 to 10 Ba (Ba–O–Ba 90 to 180°). That count leaves out Bi.", "No lower state came from starting with parallel or opposed spins. The first, coarse run had moments, which died in the relaxation."]}, "run_times": {"relaxation_and_ground_state": ["The learned potential PET-MAD, first guess at the structure, which DFT may not use (15 atoms): 10 s on 4 vCPUs (Intel Xeon).", "Our DFT code, r²SCAN+rVV10 single point, 9 runs (15 atoms): from 12 s (81 k-points, light settings) to 1.7 min (81 k-points, spin-polarised, light settings) on 4 vCPUs (Intel Xeon), summing to 5.3 min.", "Our DFT code, r²SCAN+rVV10 single point (30 atoms, 50 k-points, spin-polarised, light settings): 4 s on one H100 GPU.", "Our DFT code, r²SCAN+rVV10 single point, 3 runs (30 atoms, spin-polarised, light settings): from 19 s to 28 s (both of those: 50 k-points) on 16 vCPUs, summing to 75 s.", "Our DFT code, r²SCAN+rVV10 relaxation, 2 runs (15 atoms, 81 k-points, spin-polarised): 19 s (5 steps) and 20 s (6 steps) on 16 vCPUs (AMD EPYC).", "Our DFT code, r²SCAN+rVV10 single point with band energies (15 atoms, 81 k-points, bands at 60 k-points): 12 s on 16 vCPUs (AMD EPYC).", "Our DFT code, r²SCAN+rVV10 single point with density of states (15 atoms, 49 k-points, 392-point k-mesh for the density of states): 17 s on 16 vCPUs (AMD EPYC).", "Our DFT code, r²SCAN+rVV10+SOC single point with density of states (15 atoms, 49 k-points, 392-point k-mesh for the density of states): 36 s on 16 vCPUs (Intel Xeon).", "Together these used 70 vCPU-minutes and 4 s of an H100."]}}